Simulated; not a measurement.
{"formula": "NaCu4As2", "space_group": "R-3m", "property": "electron–phonon coupling and superconductivity", "method": {"name": "An attempt at harmonic phonons and their coupling to the electrons by linear response in r²SCAN, without spin–orbit coupling", "program": "dft", "known_error": "In our tests, several metals that have been made had an imaginary phonon in PBEsol, and of the 48 that didn't, three had one in r²SCAN."}, "structure": {"cell": {"a": 4.063, "c": 23.777}, "sites": [["Na", "3a", 0, 0, 0], ["Cu", "6c", 0, 0, 0.1443], ["Cu", "6c", 0, 0, 0.4417], ["As", "6c", 0, 0, 0.2484]], "relaxed_in": "r²SCAN", "starting_structure": "a calculated one from the Open Quantum Materials Database"}, "values": {"electron_phonon_coupling_lambda": null, "superconducting_temperature_K": null}, "ground_state": {"method": "r²SCAN", "program": "dft", "energy_above_hull_meV_per_atom": 2, "magnetic_order": "none"}, "notes_on_the_results": {"notes": ["No value is given. In r²SCAN it has an imaginary harmonic phonon, of 3.6i meV at q = (0.25, 0.25, 0) in the reciprocal axes of the cell that is given. The crystal may distort, or be held by its atoms' own motion, or the functional may be wrong. A mode this small can also come from too few k-points. In that phonon, Cu has 98% of the atoms' mean square displacement. That displacement is 66% along c and 34% in the plane of a and b. Of the mean square motion between Cu and its nearest neighbours (Cu and As), 2% is along the bonds and the rest across them."]}, "run_times": {"this_property": ["r²SCAN single point, 2 runs (7 atoms): 3 s (100 k-points) and 7 s (864 k-points) on 4 vCPUs (AMD EPYC).", "r²SCAN relaxation (7 atoms, 392 k-points, 2 steps): 6 s on 4 vCPUs (AMD EPYC).", "r²SCAN DFPT electron–phonon coupling with its ground state, Boltzmann resistivity and Eliashberg equations, stopped early after an imaginary phonon (7 atoms, 432 k-points, 16-point q-mesh): 2.3 min on 60 vCPUs (AMD EPYC).", "Together these used 2.3 vCPU-hours."]}}